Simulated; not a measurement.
{"series": "Interstitial Li at the dislocations of AlAs", "what_changes": "the dislocation", "about": "These values are gathered from the members' own records, and the series may have further members that aren't given here. A pair of members is compared in the methods that have both. The methods disagree on it if two put it in opposite orders, each by more than any stated margin, and it's otherwise too close to tell if one is within that margin. Signs are counted likewise. A percentage is null where the mean size is within the margin. Agreement between methods doesn't show that they're right.", "quantities": [{"quantity": "the binding energy at the best place found, with the Fermi level at mid-gap unless a note says otherwise, in eV (positive for attraction)", "methods_and_checks": ["Plane-wave PAW DFT, on periodic arrays of dislocations 1 to 4 nm apart. r²SCAN relaxed the structures, and the other methods are single points. This kind of calculation missed its small check against measurements. In Si, r²SCAN binds neutral O 44% and neutral B 90% more strongly than measured, and neutral Au 53% more weakly, though measurements average over sites. A weaker check of sites, mostly against images of nitride alloys, passed with 9 of 10: in eight cases in GaN, AlN and diamond (four from one experiment) r²SCAN puts the solute on the observed side of the core, as its size alone would, and in GaN it picks the dislocation that gathers more Al, but not the one that gathers more Mg. Binding energies in other hosts, and the charge levels, are unchecked."], "members": [{"member": "90° Shockley partial (Al core; double period)", "note": "Its charge is +1 at the core and +1 in the perfect crystal. Its record lists doubts."}, {"member": "90° Shockley partial (As core; double period)", "note": "Its charge is −1 at the core and +1 in the perfect crystal. Its record lists doubts."}, {"member": "30° Shockley partial (Al core)", "note": "Its charge is +1 at the core and +1 in the perfect crystal. Its record lists doubts.", "r²SCAN": 0.66, "HSE06": 0.65, "dielectric-dependent r²SCAN hybrid": 0.66}, {"member": "30° Shockley partial (As core)", "note": "Its charge is −1 at the core and +1 in the perfect crystal. Its record lists doubts.", "r²SCAN": 0.81, "HSE06": 0.49, "dielectric-dependent r²SCAN hybrid": 0.73}, {"member": "perfect 60° dislocation (Al core)", "note": "Its charge is +1 at the core and +1 in the perfect crystal. Its record lists doubts.", "r²SCAN": -0.05, "HSE06": -0.06, "dielectric-dependent r²SCAN hybrid": -0.05}, {"member": "perfect 60° dislocation (As core)", "note": "Its charge is +1 at the core and +1 in the perfect crystal. Its record lists doubts.", "r²SCAN": 0.7, "HSE06": 0.69, "dielectric-dependent r²SCAN hybrid": 0.71}]}]}